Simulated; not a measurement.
{"formula": "LaRh3BP", "space_group": "Cmcm", "property": "orbital make-up of the electronic states", "method": {"name": "r²SCAN, with Löwdin's projections of the states", "program": "our DFT code", "known_error": "In our tests on 61 crystals, our DFT code and VASP agreed within 0.05 eV on a centre and 1 point on a share nine times in ten, but another choice of orbitals often changes a share by 10 to 60% of itself, and typically moves a centre by 0.1 eV, or by 0.3 for an early metal's d and 0.7 for a metal's p."}, "notes": ["Our DFT code projects the states on free atoms' orbitals, made orthogonal by Löwdin's method, and our own script averages over energy, so counts and shares are approximate.", "A shell's centre is the mean energy of the middle 80% of its filled states, over all its element's atoms, and its marks are the means around their 10% and 90% points. Its count includes its share of the bonds, so a formally empty shell has one too.", "Energies are from the Fermi level, and states are counted down to −12 eV, or −17 for La 5d, B 2p and P 3p. A shell may have gaps between its marks, so its centre is a mean and needn't be a level. Weight in a distant band can pull a mark far out, and the centre too.", "Densities of states are of both spins, and are converged to about 5%, except beside narrow peaks and in dips. Those at the Fermi level are averaged over about 0.1 eV, so beside a steep edge they take in its tail.", "The rest of the states lies in shells that aren't named, such as most elements' outer s, or in no orbital, as between the atoms. Most metals' empty p shells aren't projected on, so their neighbours' counts and shares take in part of that weight.", "The d shell of La is wide enough to take in part of the neighbours' states, so its weight in the filled states and at the Fermi level can be too high.", "The f shell of La is empty in the free atom, so its count is mixed in from other states, and its weight in the filled states and at the Fermi level depends much on the projection."], "structure": {"cell": {"a": 5.68, "b": 12.035, "c": 5.729}, "sites": [["La", "4c", 0, 0.241, 0.25], ["Rh", "4c", 0, 0.7025, 0.25], ["Rh", "8e", 0.2476, 0, 0], ["B", "4c", 0, 0.5309, 0.25], ["P", "4c", 0, 0.8915, 0.25]], "relaxed_in": "r²SCAN", "starting_structure": "a calculated one from the Alexandria database"}, "values": {"filled_shells": {"La 5d": {"electrons_per_atom": 1.9, "centre_eV": -3.06, "lower_mark_eV": -6.9, "upper_mark_eV": -0.7}, "La 4f": {"electrons_per_atom": 0.2, "centre_eV": -2.07, "lower_mark_eV": -4.2, "upper_mark_eV": -0.5}, "Rh 4d": {"electrons_per_atom": 8.2, "centre_eV": -3.29, "lower_mark_eV": -5.9, "upper_mark_eV": -1.5}, "B 2p": {"electrons_per_atom": 2.3, "centre_eV": -4.81, "lower_mark_eV": -6.6, "upper_mark_eV": -1.6}, "P 3p": {"electrons_per_atom": 3.4, "centre_eV": -4.99, "lower_mark_eV": -6.6, "upper_mark_eV": -1.6}}, "states_at_the_fermi_level_per_eV_per_atom": 0.32, "mean_states_per_eV_per_atom_in_ranges_from_the_fermi_level": {"−1.5 to 0 eV": 0.39, "−0.3 to 0 eV": 0.33, "0 to 0.3 eV": 0.35, "0 to 1.5 eV": 0.55}, "shares_at_the_fermi_level_percent": {"Rh 4d": 50, "P 3p": 15, "La 5d": 15, "B 2p": 6, "La 4f": 2, "the rest": 13}, "states_at_the_fermi_level_per_eV_per_atom_of_its_element": {"La 5d": 0.28, "La 4f": 0.045, "Rh 4d": 0.32, "B 2p": 0.11, "P 3p": 0.29}}, "ground_state": {"method": "r²SCAN", "program": "our DFT code", "energy_above_hull_meV_per_atom": 79, "magnetic_order": "none"}, "notes_on_the_results": {"notes": ["Within 1.5 eV of the Fermi level the density of states, per eV and atom and averaged over about 0.1 eV, is highest (1.03) at −1.45 eV. Within 1.5 eV of the Fermi level it is lowest (0.18) at −1.15 eV."]}, "run_times": {"this_property": ["Our DFT code, r²SCAN single point with density of states (12 atoms, 294 k-points, 2,028-point k-mesh for the density of states): 33 s on 16 vCPUs (AMD EPYC)."]}}